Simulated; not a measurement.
{"formula": "V15WFe4", "space_group": "P4/mmm", "property": "electric field gradients and quadrupole couplings", "method": {"name": "r²SCAN", "program": "dft", "known_error": "In our tests on 74 crystals, none a known magnet or with a U, 83 quadrupole couplings lay typically 10% from the measured ones, but small ones can be far off, and in four salts with nearly degenerate d orbitals Fe's Mössbauer splittings were mostly 1.6 to 3 times too large."}, "notes": ["The gradients are for atoms at rest. Vzz is the tensor's principal value of largest size. A coupling is the size of eQVzz/h, for the isotope's tabulated quadrupole moment Q (Stone, IAEA, INDC(NDS)-0833, 2021). A site's number counts its element's sites in the structure's order.", "Spin–orbit coupling is left out, which can move the gradients at and beside W. In our tests it moved some heavy elements' by next to nothing, and Bi's in Bi₂Se₃ by over half.", "We haven't compared a gradient at W with measurement, so the known error doesn't cover it.", "The gradients are those of the magnetic state, whose order, uneven filling of the orbitals or slight distortion can give a site a gradient or an asymmetry that the structure's symmetry forbids. Where it makes a site's atoms differ, the largest is given. An NQR line leaves out the hyperfine field of that order, which would split it.", "The remaining notes are on the crystal's structure and ground state.", "r²SCAN puts the magnetic metals Cr, Fe and Co too low in energy beside many of their compounds, so one that has been made can seem unstable, most of all where that element is among its competing phases.", "r²SCAN can give a metal moments that are too large, or that the real one lacks, and can choose the wrong order."], "caution": "Some of these results are doubtful; see the notes after them.", "structure": {"cell": {"a": 4.174, "c": 14.848}, "sites": [["V", "1a", 0, 0, 0], ["V", "2e", 0, 0.5, 0.5], ["V", "2g", 0, 0, 0.2028], ["V", "2g", 0, 0, 0.4013], ["V", "4i", 0, 0.5, 0.1044], ["V", "4i", 0, 0.5, 0.3017], ["W", "1c", 0.5, 0.5, 0], ["Fe", "2h", 0.5, 0.5, 0.2027], ["Fe", "2h", 0.5, 0.5, 0.4005]], "relaxed_in": "r²SCAN", "starting_structure": "a calculated one from the Alexandria database"}, "values": {"sites": {"V1": {"Vzz_1e21_V_per_m2": 0.05, "asymmetry": 0.0, "Vzz_axis": "along c", "isotope": "51V", "quadrupole_coupling_size_MHz": 0.061, "highest_NQR_line_MHz": 0.013}, "V2": {"Vzz_1e21_V_per_m2": 0.46, "asymmetry": 0.23, "Vzz_axis": "at right angles to c", "isotope": "51V", "quadrupole_coupling_size_MHz": 0.584, "highest_NQR_line_MHz": 0.125}, "V3": {"Vzz_1e21_V_per_m2": -2.02, "asymmetry": 0.0, "Vzz_axis": "along c", "isotope": "51V", "quadrupole_coupling_size_MHz": 2.55, "highest_NQR_line_MHz": 0.545}, "V4": {"Vzz_1e21_V_per_m2": -2.26, "asymmetry": 0.0, "Vzz_axis": "along c", "isotope": "51V", "quadrupole_coupling_size_MHz": 2.84, "highest_NQR_line_MHz": 0.609}, "V5": {"Vzz_1e21_V_per_m2": -0.61, "asymmetry": 0.53, "Vzz_axis": "at right angles to c", "isotope": "51V", "quadrupole_coupling_size_MHz": 0.765, "highest_NQR_line_MHz": 0.159}, "V6": {"Vzz_1e21_V_per_m2": -0.42, "asymmetry": 0.25, "Vzz_axis": "along c", "isotope": "51V", "quadrupole_coupling_size_MHz": 0.531, "highest_NQR_line_MHz": 0.113}, "W": {"Vzz_1e21_V_per_m2": 14.9, "asymmetry": 0.0}, "Fe1": {"Vzz_1e21_V_per_m2": 1.94, "asymmetry": 0.0}, "Fe2": {"Vzz_1e21_V_per_m2": 3.27, "asymmetry": 0.0}}}, "ground_state": {"method": "r²SCAN", "program": "dft", "energy_above_hull_meV_per_atom": 25, "magnetic_order": "ferrimagnetic"}, "notes_on_the_results": {"notes": ["At V1, a coarser mesh of k-points changes the gradient by 44%.", "At V2, a coarser mesh of k-points changes the gradient by 5%.", "At V6, a coarser mesh of k-points changes the gradient by 7%.", "By Löwdin's projections, V3's d orbitals hold 4.10 electrons, and dxy + dx²−y² − (dxz + dyz)/2 − dz² is 0.00, with z along the axis of Vzz; V4's d orbitals hold 4.10 electrons, and dxy + dx²−y² − (dxz + dyz)/2 − dz² is +0.01, with z along the axis of Vzz; V5's d orbitals hold 4.01 electrons, and dxy + dx²−y² − (dxz + dyz)/2 − dz² is +0.08, with z along the axis of Vzz. These counts move charge from anions to cations, so they compare only between sites with like neighbours, and to about 0.03 electron. A positive imbalance makes Vzz more positive, but uneven p orbitals, which aren't counted, often outweigh it.", "At W, Fe1 and Fe2, a coarser mesh of k-points may change the gradient by up to a quarter, or by 0.04 × 10²¹ V/m² where it is small."]}, "run_times": {"this_property": ["r²SCAN single point with electric field gradients, 2 runs (20 atoms, spin-polarised): 2.5 min (726 k-points) and 2.8 min (392 k-points) on 16 vCPUs (Intel Xeon).", "r²SCAN single point (20 atoms, 768 k-points, spin-polarised): 3.6 min on 16 vCPUs (Intel Xeon).", "Together these used 2.4 vCPU-hours."]}}